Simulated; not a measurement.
{"formula": "La2Rh3Au4", "space_group": "Fmmm", "property": "dilute substitutional solute", "of": {"solute": "W"}, "method": {"name": "r²SCAN supercell, relaxed in a fixed cell and corrected for its strain", "program": "dft", "known_error": "In pure non-magnetic metals, plain r²SCAN missed 22 measured heats of solution by 0.13 eV on average and up to 0.5, 32 changes of volume by 0.6 Å³ and up to 3.8, with transition metals' the worst, and 18 bindings with a vacancy by 0.07 eV and up to 0.2, and all three heats at saturation were 0.3 to 0.7 eV too high; no compound was checked; no magnet was checked in this functional."}, "notes": ["One atom of W took the place of one of Rh or Au or La in a ferromagnetic supercell of 54 atoms that repeats every 9.3 Å, and the atoms were relaxed in the fixed cell. Each of four unlike sites was calculated.", "An element's sites are numbered in the order in which the structure lists them.", "The values leave out spin–orbit coupling.", "The remaining notes are on the crystal's structure and ground state.", "The magnetic orders were compared without spin–orbit coupling, which is strong on Rh, and can change which is lowest.", "r²SCAN can give a metal moments that are too large, or that the real one lacks, and can choose the wrong order."], "caution": "Some of these results are doubtful; see the notes after them.", "structure": {"cell": {"a": 5.435, "b": 9.311, "c": 13.928}, "sites": [["La", "8i", 0, 0, 0.3745], ["Rh", "4a", 0, 0, 0], ["Rh", "8e", 0.25, 0.25, 0], ["Au", "16m", 0, 0.1625, 0.1686]], "relaxed_in": "r²SCAN", "starting_structure": "a guess, made by putting other elements into another crystal's structure, and relaxing or resizing it with learned potentials"}, "values": {"heat_of_solution_from_its_element_eV": null, "heat_of_solution_at_saturation_eV": null, "change_of_volume_Å3_per_solute_atom": null}, "ground_state": {"method": "r²SCAN", "program": "dft", "energy_above_hull_meV_per_atom": 0, "magnetic_order": "ferromagnetic", "kind_of_order_is_decided_in_this_method": false}, "notes_on_the_results": {"notes": ["With the W on Rh1, a check fails. It changes the moments of atoms over 5.2 Å away by up to 0.4 μB, so the supercell has left the crystal's magnetic state. With the W on Rh2, a check fails. It changes the moments of atoms over 5.0 Å away by up to 0.3 μB, so the supercell has left the crystal's magnetic state. So the numbers below are only as calculated, and none counts as a value.", "Its heat of solution on Rh1 is 0.86 eV, counted from bcc W (space group Im-3m). That is for the growth of the host that favours the solute most, with a chemical potential, counted from the element at 0 K, of −0.08 eV for Rh, in equilibrium with solid LaAu₃ from our own calculations and solid LaRh₂ from the Materials Project. The heat would be 1.23 eV on Rh2, 1.89 eV on Au and 3.14 eV on La, in the growth that favours each. So those differences needn't be site preferences. The W prefers the site of Rh1 to that of Au by 1.03 eV where the host is grown poorest in Rh or Au or La. At saturation the heat on Rh1 is 1.75 eV, with chemical potentials, counted from the elements at 0 K, of −0.89 eV for W and −0.08 eV for Rh, in equilibrium with solid WRh₃ from the Materials Project, solid LaAu₃ from our own calculations and solid LaRh₂ from the Materials Project. That heat depends on how stable solid LaAu₃ really is, for which only a predicted structure was used. The higher the heat at saturation, the less dissolves.", "With the W on Rh1, relaxing moves the nearest atoms: 4 Rh by 0.19 Å inwards; 4 Au by 0.03 Å outwards; 4 La by 0.14 Å outwards. The W stays on the site, and as nearest neighbours has 4 Rh at 2.51 Å, 4 Au at 2.82 Å and 4 La at 3.37 Å. By the cell's stress and the host's bulk modulus, each atom of W would swell the crystal by 4.6 Å³, or 23% of a mean atom's volume. The W has next to no moment. It changes the crystal's net moment by −3.75 μB.", "On Au the W would change the volume by +3.2 Å³, ends 0.57 Å off the site, and has 3 Rh at 2.36 to 2.47 Å. On La it would change the volume by −4.0 Å³, ends 0.93 Å off the site, and has 4 Rh at 2.27 to 2.62 Å and 2 Au at 2.70 Å.", "No site between the atoms was calculated. Each cell was relaxed again after the W had been pushed 0.3 Å off its place, so that no symmetry could hold it. That lowered the cell's energy by 0.24 eV for the lone W on La, and the results above are for that form. A lower form may still have been missed. Zero-point motion and the entropy of vibrations are left out.", "The remaining notes are on the crystal's structure and ground state.", "The magnetic order is undecided, since the lowest states are too close to rank with confidence."]}, "run_times": {"this_property": ["Choice of a supercell: 2 s on 16 vCPUs (Intel Xeon).", "r²SCAN single point, 17 runs (spin-polarised): from 40 s (54 atoms, 3×3×3 k-mesh) to 13 min (54 atoms, 160 k-points) on 16 vCPUs, summing to 66 min.", "r²SCAN single point (54 atoms, 160 k-points, spin-polarised): 5.1 min on 32 vCPUs (AMD EPYC).", "r²SCAN relaxation in a fixed cell, 14 runs (54 atoms, 3×3×3 k-mesh, spin-polarised): from 94 s (5 steps) to 49 min (28 steps) on 16 vCPUs, summing to 2.9 h.", "Together these used 66 vCPU-hours.", "Its runs, timed or not, include those on the perfect crystal, but not any shared ones behind its elements' energies and its competing phases."]}}